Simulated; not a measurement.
{"step": "TiF4* + H* → TiF3* + HF*", "covered_by": "H*, 12 in the cell, or 8.8 a nm²", "face": "γ-TiAl(110)", "about": "Part of a network of reactions for the thermal atomic layer deposition of TiAl on itself. The slab was cut from the crystal at rev-vdW-DF2's lattice (a = 2.808, c = 4.064 Å), and is 8.4 Å thick, with its lowest 57% of atoms held and Al outermost. Its indices are those of the usual four-atom cell, whose a is √2 times that one. In rev-vdW-DF2 it had the lowest surface energy, by only 1 to 3%, of 8 endings of 5 low-index faces that aren't polar, each in its smallest cell, at chemical potentials midway between those of the film's equilibria with its two neighbouring solids. In rev-vdW-DF2's tests of this slab with Cl, CO and an adatom, a finer k-mesh than the energies' moved an energy of adsorption by up to 0.02 eV (1.3%), a wider cell (where the site was the same) by 0.02 eV (1.4%), and more held layers by 0.09 eV (6.0%), where the percentages are of those energies' mean size. The film is taken to be this form of the crystal, though it may grow in another, or be amorphous. The clean slab has no moment in rev-vdW-DF2, but r²SCAN+rVV10 has a magnetic state that is 5 meV an atom lower, which isn't used.", "method": "Plane-wave PAW DFT in our DFT code. rev-vdW-DF2 made the structures and vibrations, from starts that learned potentials proposed, and r²SCAN+rVV10, optB88-vdW and RPBE are single points on those structures. optB88-vdW is close kin to rev-vdW-DF2, so their agreement shows little. RPBE has no dispersion, so it binds large fragments too weakly, to the slab and to each other. A star marks what is adsorbed. Energies are electronic, with no zero-point energy unless they say so. PET-MAD ran with D3 dispersion. The slab is Al48Ti36, with its lowest 48 atoms held, in a cell of 1.37 nm² by 25 Å, with a dipole correction. Its k-mesh is 2×2 shifted for structures and 3×3 for energies, which are extrapolated from a Gaussian smearing of 0.2 eV. Each energy had a search for lower electronic states. rev-vdW-DF2's also tested for a magnet, and the other methods have spin only where it found one. In a bond or a structure the slab's atoms are marked (s) and the layer's (l), and z is from the slab's highest atom under the layer alone. Atoms count as bonded within 1.22 times the sum of their covalent radii plus 0.1 Å, and hollows of different stacking aren't told apart. Wavenumbers are with the slab held still, so by the reduced mass the stretch of a bond to one of its atoms is too low, by up to about half where that atom is much the lighter. The layer is held still too, so the stretch of a heavy atom's bond to one of its light atoms can be several times too low. The layer's copies are spectators, and whatever the equation names is added to them. Every structure has that same count, which stay whole on the slab but are arranged anew, and its energy is taken against the layer alone, as its own search arranged it, which needn't be the lowest way. What is added can squeeze the spectators into the rest of a small cell, which can cost more than on a wide face at this coverage. Only a metal atom that is added, bare or in a complex, may bond to spectators, and not if one of its ligands is their like. Any other bond to one counts as another species, and so as another step. Whether such a layer would form, or last at a process's temperature, isn't tested here. Each reactant and product is at its lowest found, in a cell of its own with the whole layer. But TiF4* was sought by landing the free molecule, so a lower form may lie behind a barrier. A path may pass through such a form, and the values still count from the given one.", "the_layer_alone_in_rev-vdW-DF2": {"copies_by_their_bonds": {"H to 1 Al and 2 Ti": 12}}, "search": "The learned potential PET-MAD began 36 scans and 80 guesses with the bonds half made, tried tops in 112 further arrangements of the spectators, and refined the lowest. DFT tried 2 of its lowest paths, and a lower one may exist. Moves between sites, of the spectators too, are taken to be faster than the step.", "known_errors": ["Against 15 barriers of small molecules on Ru, Rh, Ir and NiAl, derived from measurements (three are those of functionals that match molecular beams, one of them RPBE), the mean absolute error was 0.41 eV (46% of the mean size) in rev-vdW-DF2, 0.50 (55%) in r²SCAN+rVV10, 0.35 (39%) in optB88-vdW and 0.16 (18%) in RPBE. On average rev-vdW-DF2 put the 7 from the gas 0.56 eV (77%) too low, the 5 splittings on the surface 0.29 eV (31%) too low and the 3 recombinations 0.28 eV (22%) too high. In rev-vdW-DF2, 29 differences between them of over 0.2 eV (0.87 on average) were 58% off, and 86% had the right sign. So rev-vdW-DF2 missed our pass mark (0.2 eV and 25%, with differences under 50% off and 85% right in sign). RPBE met it. Trends between faces are barely tested. No measured case had a halogen, a precursor or a large ligand, or was on Mo or a silicide.", "In all 26 whole reactions that were checked against tabulated enthalpies (of metal halides, carbonyls and RuO₄), all four methods put the way from the gaseous precursor to the film too far uphill, by a mean 1.6 to 1.9 eV a molecule (47% to 57% of the mean size). Their spread doesn't show this error, and how it's shared among the steps is unknown.", "That check is of clean faces. Among spectators only two values were checked, water's binding among O on Ru and CO's barrier to burning among O on Rh (with 0.44 of a layer, against the measured 0.5), and the mean absolute error was 0.18 eV (20% of the mean size) in rev-vdW-DF2, 0.33 (37%) in r²SCAN+rVV10, 0.18 (21%) in optB88-vdW and 0.27 (30%) in RPBE. These are too few for a pass.", "A lower arrangement may exist. A fragment that is no step's reactant has seldom had such a start.", "Of 161 random states and tops on covered faces, a search twice as long from another seed found one lower by over 0.1 eV for 29 (18%), by 1.12 eV at most, and only a higher one for 25. It found one for 1 of the 2 that had none.", "In 14 random cases with no spin in the narrower cells, VASP's r²SCAN+rVV10 gave the saddles' heights over their two ends within 0.008 eV of this program's on average (1.0% of their mean size), and 0.04 eV at worst."], "outcome": "On the lowest proposed path DFT couldn't converge this step's saddle, so the barrier is only an estimate, which may be too high or too low. The top is no stationary point: DFT relaxed it with its reacting coordinates held where PET-MAD's path was highest, and with springs on any other bond within the adsorbate that was about to part. ", "top_above_the_reactants_eV": {"clean": {"rev-vdW-DF2": 2.65, "r²SCAN+rVV10": 2.86, "optB88-vdW": 2.75, "RPBE": 2.49}}, "in_rev-vdW-DF2": {"apart": {"TiF4*": "Ti to 4 Al and 1 Ti; F to 1 Al (×4)", "H*": "H to 1 Al and 2 Ti"}, "at_the_top": {"bonds_to_the_slab_Å": {"Ti1–Ti(s)": [2.68], "Ti1–Al(s)": [2.68, 2.77, 2.78, 2.87], "F2–Al(s)": [1.85], "F3–Al(s)": [1.86], "F4–Al(s)": [1.75], "F5–Al(s)": [1.88], "H6–Al(s)": [1.81, 1.87], "H6–Ti(s)": [1.99]}, "own_bonds_Å": {"Ti1–F2": 2.04, "Ti1–F3": 2.0, "Ti1–F5": 1.98}, "bader_charge_e": -2.83, "bader_charges_e": {"Ti1": 1.2, "F2": -0.85, "F3": -0.85, "F4": -0.85, "F5": -0.86, "H6": -0.62}, "work_function_eV": {"the_layer_alone": 3.82, "with_it": 4.68}, "moment_of_the_cell_μB": 0.65, "wavenumbers_cm-1": "202i 118 124 131 148 174 202 210 287 291 322 393 416 431 468 479 746 1225", "to_the_nearest_spectators_Å": ["H6–H(l) 1.96", "F4–H(l) 2.78", "F2–H(l) 2.90"], "structure_Å": "Ti1 0.00 0.00 1.43; F2 -1.63 1.10 1.94; F3 -1.24 -1.50 1.88; F4 1.63 -3.62 1.64; F5 1.56 1.12 1.91; H6 0.99 -2.93 0.50; Ti(s) 0.00 -0.09 -1.24; Al(s) 2.00 1.40 0.10; Al(s) -1.96 1.29 0.13; Al(s) 1.92 -1.49 -0.08; Al(s) -1.77 -1.69 0.12; Al(s) 1.97 -4.49 0.15; Ti(s) 0.12 -3.03 -1.28; H(l) 0.00 -4.51 -0.10; H(l) 3.79 -4.36 0.05; H(l) -3.85 1.16 0.07"}}, "doubts": ["Some of these results are doubtful; see the notes after them."], "notes_on_the_results": {"doubts": ["The top has a moment, but r²SCAN+rVV10 would make the whole slab a magnet. So that method ran without spin, and its energy includes rev-vdW-DF2's change with spin, of -0.05 eV."]}, "run_times": ["a search for a fragment's layers with the learned potential PET-MAD (116 atoms): 2,488 s on 16 vCPUs (AMD EPYC).", "anneals by molecular dynamics, and relaxations with a learned potential, and not DFT (96 atoms): 141 s on one shared H100.", "relaxations with a learned potential, and not DFT (96 atoms): 1 s on one shared H100.", "rev-vdW-DF2 relaxation of a slab in our DFT code, 5 runs (96 atoms): 57 to 171 s each on 16 vCPUs (AMD EPYC, Intel Xeon).", "rev-vdW-DF2 single point on a slab in our DFT code, with a search for lower electronic states, 4 runs (96 to 102 atoms): 23 to 331 s each on 16 vCPUs (AMD EPYC, Intel Xeon).", "a search for a fragment's poses with the learned potential PET-MAD (89 atoms): 943 s on 16 vCPUs (AMD EPYC).", "a search for a step's saddles with the learned potential PET-MAD, 2 runs (90 to 102 atoms): 4,035 to 4,616 s each on 16 vCPUs (AMD EPYC, Intel Xeon).", "a search for a fragment's poses among spectators with the learned potential PET-MAD (101 atoms): 411 s on 16 vCPUs (AMD EPYC).", "rev-vdW-DF2 search for a saddle and its ends in our DFT code, with the learned potential PET-MAD choosing the steps (102 atoms): 3,178 s on 16 vCPUs (Intel Xeon).", "r²SCAN+rVV10 single point on a slab in our DFT code, with a search for lower electronic states, 2 runs (96 to 102 atoms): 142 to 381 s each on 16 vCPUs (AMD EPYC, Intel Xeon).", "optB88-vdW single point on a slab in our DFT code, with a search for lower electronic states (96 atoms): 64 s on 16 vCPUs (Intel Xeon).", "RPBE single point on a slab in our DFT code, with a search for lower electronic states (96 atoms): 41 s on 16 vCPUs (AMD EPYC).", "rev-vdW-DF2 single point on a slab in our DFT code, with a search for lower electronic states (102 atoms): 220 s on 32 vCPUs (Intel Xeon).", "optB88-vdW single point on a slab in our DFT code, with a search for lower electronic states (102 atoms): 125 s on 32 vCPUs (AMD EPYC).", "RPBE single point on a slab in our DFT code, with a search for lower electronic states (102 atoms): 333 s on 32 vCPUs (Intel Xeon).", "rev-vdW-DF2 force constants of an adsorbate by finite differences in our DFT code (102 atoms): 1,261 s on 16 vCPUs (Intel Xeon)."]}